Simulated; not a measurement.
{"formula": "Li8HfO6", "space_group": "R-3", "property": "Bader charges", "method": {"name": "r²SCAN, with Bader's analysis of the density", "program": "our DFT code", "known_error": "In our tests on over 100 crystals, our DFT code's and VASP's mean charges of an element differed by 0.01 e in the median, and by about 0.3 e at most, in perchlorates, where our DFT code's match a calculation with all the electrons."}, "notes": ["A Bader charge is not an oxidation state: in a salt it's usually smaller, and in an alloy it also counts how the atoms share the space.", "Our own script averages the atoms' charges, and gives any maximum of the density on a bond between two like atoms of a non-metal or metalloid to those atoms.", "The values leave out spin–orbit coupling.", "The remaining notes are on the crystal's structure and ground state.", "The gap in r²SCAN is typically 20 to 30% too narrow, by our tests."], "structure": {"cell": {"a": 5.443, "c": 15.354}, "sites": [["Li", "6c", 0, 0, 0.3445], ["Li", "18f", 0.0183, 0.3744, 0.8783], ["Hf", "3a", 0, 0, 0], ["O", "18f", 0.011, 0.3163, 0.0813]], "relaxed_in": "r²SCAN", "starting_structure": "a calculated one from the Materials Project"}, "values": {"mean_charges_e": {"Li": 0.88, "Hf": 2.63, "O": -1.61}, "mean_basin_volumes_Å3": {"Li": 2.9, "Hf": 9.9, "O": 16.4}}, "ground_state": {"method": "r²SCAN", "program": "our DFT code", "energy_above_hull_meV_per_atom": 0, "magnetic_order": "none"}, "run_times": {"this_property": ["Our DFT code, r²SCAN single point with Bader charges (15 atoms, 7×7×7 k-mesh): 16 s on 4 vCPUs (Intel Xeon)."]}}